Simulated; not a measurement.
{"formula": "Sr3EuRhO6", "space_group": "R-3c", "property": "magnetic ground state among collinear orders", "method": {"name": "r²SCAN", "program": "dft", "known_error": "On compounds whose moments are Eu's in our tests, it told rightly whether a magnet has a net moment or is an antiferromagnet in 40 of 65, gave a net moment to 25 of the 51 antiferromagnets, and gave moments to all 6 that have no magnetic order. Its competing phases and elements may have used one too. Put on one zero, their energies agreed within 0.13 meV per atom in nine of ten, but about one magnetic run in fifty ended in another state."}, "notes": ["The moments are spins alone, and a site's is that within a sphere whose radius is about 0.4 of its atom's shortest bond.", "r²SCAN puts Eu's filled 4f levels too high, which narrows the gap of a compound of divalent Eu or closes it, and its volume can be 5% too small. It also binds trivalent Eu too weakly, by about 0.6 eV for each Eu atom beyond its usual error, in our test against measurement.", "Beside the open 4f shell of trivalent Ce, Eu or Yb, the gap in r²SCAN usually opens at the 4f levels, and was 4 to 8 times too narrow in our tests on five oxides."], "caution": "Some of these results are doubtful; see the notes after them.", "structure": {"cell": {"a": 9.801, "c": 11.447}, "sites": [["Sr", "18e", 0.3695, 0, 0.25], ["Eu", "6a", 0, 0, 0.25], ["Rh", "6b", 0, 0, 0], ["O", "36f", 0.0247, 0.1819, 0.392]], "relaxed_in": "r²SCAN", "starting_structure": "a calculated one from the Materials Project"}, "values": {"magnetic_order": "antiferromagnetic", "kind_of_order_is_decided_in_this_method": true, "net_moment_μB_per_formula_unit": 0.0, "site_moments_μB": {"Eu": [6.05, -6.05]}, "list_of_orders": [{"order": "the ground state's order (spins opposed in all of the Eu–Eu pairs at 5.72 Å, all at 5.97 Å and none at 6.82 Å)", "energy_meV_per_magnetic_atom": -2.9}, {"order": "spins opposed in all of the Eu–Eu pairs at 5.72 Å, 1/3 at 5.97 Å and 2/3 at 6.82 Å", "energy_meV_per_magnetic_atom": -2.8}, {"order": "spins opposed in half of the Eu–Eu pairs at 5.72 Å, half at 5.97 Å and 1/3 at 6.82 Å", "energy_meV_per_magnetic_atom": -1.4}, {"order": "spins opposed in half of the Eu–Eu pairs at 5.72 Å, half at 5.97 Å and all at 6.82 Å", "energy_meV_per_magnetic_atom": -1.3}, {"order": "parallel spins", "energy_meV_per_magnetic_atom": 0}]}, "ground_state": {"method": "r²SCAN", "program": "dft", "energy_above_hull_meV_per_atom": 0}, "notes_on_the_results": {"notes": ["By their coarse meshes of k-points, the list's energies can be several meV off.", "Its Eu has a moment of about 6 μB, which marks it as trivalent, or nearly so. The real trivalent ion has no moment in its ground state, since its orbital moment, which is left out here, cancels its spin. r²SCAN also puts its one empty majority-spin 4f level at or just above the Fermi level, which closes any real gap or makes it far too narrow.", "Spins are opposed in all of the Eu–Eu pairs at 5.72 Å and in all at 5.97 Å. The spins form alternating (101) layers, 3.4 Å apart.", "This is the lowest state found from six collinear starts. The list's distances and energies, per Eu, are from rougher runs with fewer k-points, on the structure relaxed from parallel spins. With the full k-points, and relaxed only where that promised a gain, this state lies 2.9 meV per Eu below parallel spins. Relaxing this order promised next to no gain, so its structure is the one to which the parallel start relaxed. The list leaves out further states, from +0.1 up."]}}